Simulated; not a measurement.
{"formula": "RbC8", "space_group": "Fddd", "property": "sound speeds, the Debye temperature, and rough estimates of the thermal conductivity", "method": {"name": "Christoffel's equation for sound, starting from the crystal as relaxed in optB86b-vdW", "program": "VASP 6.6.1", "run_in": "optB86b-vdW", "by_quantity": ["Debye temperature, longitudinal speed of sound, transverse speed of sound: optB86b-vdW, from the elastic constants"], "in_general": "The elastic constants, from strained cells in the ground state's own method, give the speeds and the Debye temperature. Cahill's model gives the conductivity of a glass, and Slack's formula a rough one for the crystal, with no scattering calculated and the anharmonicity guessed from Poisson's ratio. In our test on 51 measured crystals, with r²SCAN's elastic constants, Slack's was typically off by a factor of 2.6, either way. The ground state's own program gives the stresses. Our own scripts fit the elastic constants to them, and apply the published formulas."}, "structure": {"origin_choice": 2, "cell": {"a": 4.967, "b": 8.604, "c": 22.375}, "sites": [["Rb", "8a", 0.125, 0.125, 0.125], ["C", "32h", 0.125, 0.2917, 0], ["C", "32h", 0.125, 0.2917, 0.5013]], "relaxed_in": "optB86b-vdW", "starting_structure": "a calculated one from the Alexandria database"}, "values": {"longitudinal_sound_speed_of_a_polycrystal_in_km/s": 8.81, "shear_sound_speed_of_a_polycrystal_in_km/s": 5.28, "Debye_mean_of_the_sound_speeds_in_km/s": 2.78, "highest_sound_speed_in_any_direction_in_km/s": 15.48, "lowest_sound_speed_in_any_direction_in_km/s": 1.28, "acoustic_impedance_of_a_polycrystal_in_MRayl": 22.2, "Debye_temperature_from_the_elastic_constants_in_K": 350, "least_lattice_thermal_conductivity_at_300_K_by_Cahill's_model_in_W/(m_K)": 1.4, "lattice_thermal_conductivity_at_300_K_by_Slack's_formula_in_W/(m_K)": null}, "notes_on_the_results": {"notes": ["Sound, from the elastic constants by VASP's optB86b-vdW: in a polycrystal 8.81 km/s lengthwise and 5.28 in shear, from a bulk modulus of 102 GPa, a shear modulus of 70.4 GPa and a density of 2.52 g/cm³. Its acoustic impedance is 22.2 MRayl.", "The three waves' speeds in km/s are 15.48, 10.11 and 1.28 along a; 15.48, 10.11 and 1.42 along b; 4.28, 1.42 and 1.28 along c. Over all directions they range from 1.28 to 15.48.", "Debye temperature: 350 K, from a mean speed of 2.78 km/s, which is over the single crystal's directions and weights the slowest waves most.", "Cahill's model gives 1.40 W/(m K) at 300 K for the conductivity that its lattice would have as a glass, which is roughly the least that it could have.", "In optB86b-vdW it is a metal, whose electrons carry and scatter heat, so Slack's estimate is left out."]}, "run_times": {"this_calculation": ["The learned potential PET-OMat, finite-difference Hessian to precondition DFT's relaxation, 6 runs (18 atoms): 11 to 13 s each on 4 vCPUs (AMD EPYC), summing to 69 s.", "VASP, optB86b-vdW relaxation in a fixed cell for the elastic constants, 6 runs (18 atoms, 12×12×12 k-mesh): from 40 min (3 steps) to 83 min (5 steps) on 32 vCPUs, summing to 6.3 h.", "Together these used 201 vCPU-hours."]}}